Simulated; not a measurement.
{"formula": "Cu2MgSiSeS3", "space_group": "Cm", "property": "point defect", "of": {"defect": "Al on Mg's site"}, "method": {"name": "DD-RSH-CAM supercell at one k-point, with the atoms held where r²SCAN left them after a search in PBEsol, and corrected for its size", "program": "VASP 6.6.1, with our DFT code for the band gap and the permittivities, and pydefect 0.10.1 for the correction", "known_error": "Seventeen donors' levels were 0.19 eV from measured ones on average, but the six deeper than 0.1 eV were 0.4 off and the worst 1.7."}, "notes": ["Charges from +1 to −1 were calculated, in a supercell of 48 atoms whose images lie 10.1 Å apart. There, at one mean-value k-point, away from Γ, VASP relaxed twelve defect structures with PBEsol, and then, with r²SCAN, the best at each charge that the defect held. A relaxation stops, often at its first step in the second functional, once it is predicted to gain under 4 meV more in the first or 8 meV in the second, and that gain is counted. One that runs out of steps may have up to 50 meV left. The size correction (after Kumagai and Oba) uses a static permittivity of 8.4 to 8.6 by axis.", "Only the nearest neighbours are listed, so longer bonds may be left out.", "The remaining notes are on the crystal's structure and ground state.", "r²SCAN puts Cu's and Ag's filled d levels too high, so such a compound's gap is typically 0.6 to 1.1 eV too narrow, and can close."], "values": {"host_band_gap_eV": 3.37, "stable_charges": [1, 0, -1], "transition_levels": [{"charges": "+1/0", "above_valence_band_eV": 2.68, "below_conduction_band_eV": 0.69}, {"charges": "0/-1", "above_valence_band_eV": 3.04, "below_conduction_band_eV": 0.33}]}, "structure": {"cell": {"a": 7.73, "b": 7.718, "c": 6.441, "beta": 126.28}, "sites": [["Cu", "4b", 0, 0.236, 0], ["Mg", "2a", 0.4921, 0, 0.4727], ["Si", "2a", 0.9837, 0, 0.4826], ["Se", "2a", 0.3494, 0, 0.746], ["S", "2a", 0.8867, 0, 0.7336], ["S", "4b", 0.3639, 0.2769, 0.234]], "relaxed_in": "r²SCAN", "starting_structure": "a calculated one from the Open Quantum Materials Database"}, "ground_state": {"method": "r²SCAN", "program": "our DFT code", "energy_above_hull_meV_per_atom": 15, "magnetic_order": "none"}, "notes_on_the_results": {"notes": ["VASP then ran DD-RSH-CAM on four of the defect's structures and on the perfect cell, with the atoms held. Those are the states that were stable in r²SCAN or might become so, and the hybrid hasn't tested any other charge. The valence-band top is the perfect cell's highest level, moved by r²SCAN's step from its k-point to the true top, and the gap of 3.4 eV is DD-RSH-CAM's by our DFT code. DD-RSH-CAM's share of exact exchange falls from 100% at short range to 16% at long range, which is the inverse of the crystal's electronic permittivity, and is half way between at 0.4 Å. In our tests DD-RSH-CAM gives Cu₂O its measured gap, but makes those of CuCl, CuBr and CuI 0.5 to 0.8 eV too wide.", "As the Fermi level rises through the gap, the defect's charge goes from +1 to 0, then −1. (+1/0) lies 2.68 eV above the valence-band top and 0.69 eV below the conduction-band bottom. (0/−1) lies 3.04 eV above the valence-band top and 0.33 eV below the conduction-band bottom.", "Counting from the valence-band top, the study from r²SCAN's energies, in HSE06's gap of 2.7 eV, has (+1/0) at 2.22 eV; (0/−1) at 2.44 eV. That puts (+1/0) 0.47 eV and (0/−1) 0.24 eV below HSE06's conduction-band bottom.", "At a charge of +1, it has 3 S at 2.31 to 2.35 Å and 1 Se at 2.44 Å, where Mg had 3 S at 2.47 Å and 1 Se at 2.57 Å. At a charge of 0, with one unpaired electron and 46% of the atoms' spin on one Al and one Si, it has 3 S at 2.33 to 2.39 Å and 1 Se at 2.49 Å, where Mg had 3 S at 2.47 Å and 1 Se at 2.57 Å. At a charge of −1, it has 2 S at 2.36 to 2.42 Å, 2 Cu at 2.42 Å and 1 Se at 2.46 Å, where Mg had 3 S at 2.47 Å and 1 Se at 2.57 Å (of which 1 S is now 3.22 Å away), and lies 0.9 Å off the site."]}, "run_times": {"this_property": ["Our DFT code, r²SCAN DFPT permittivity and Born charges with their ground state (8 atoms, 100 k-points, further k-points of its own for the field's response): 33 s on 16 vCPUs (AMD EPYC).", "Our DFT code, RPA@r²SCAN dielectric matrix at one q-point with its ground state (8 atoms, 4 k-points, 646 empty bands, 150 eV screening cutoff): 18 s on 16 vCPUs (AMD EPYC).", "Our DFT code, DD-RSH-CAM single point (8 atoms, 60 k-points): 59 s on 16 vCPUs (AMD EPYC).", "Our DFT code, DD-RSH-CAM's screened stand-in single point with band energies (8 atoms, 60 k-points, bands at 3 k-points): 82 s on 16 vCPUs (AMD EPYC).", "Our DFT code, r²SCAN single point (8 atoms, 60 k-points): 10 s on 4 vCPUs (AMD EPYC).", "Our DFT code, HSE06 single point with band energies (8 atoms, 60 k-points, bands at 3 k-points): 53 s on 16 vCPUs (AMD EPYC).", "Our DFT code, r²SCAN single point with band energies (8 atoms, 128 k-points, bands at 4 k-points): 16 s on 4 vCPUs (AMD EPYC).", "Our DFT code, r²SCAN DFPT Γ-point phonons, permittivity and Born charges with their ground state (8 atoms, 100 k-points, further k-points of its own for the field's response): 38 s on 16 vCPUs (AMD EPYC).", "pydefect, finite-size charge corrections, 16 runs: 2 to 3 s each on 4 vCPUs (AMD EPYC), summing to 36 s.", "Its runs, timed or not, include those on the perfect crystal, and the semilocal search for the defect's structures."]}}